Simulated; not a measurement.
{"formula": "ScRhPdCu", "space_group": "Pmmm", "property": "Bader charges", "method": {"name": "r²SCAN, with Bader's analysis of the density", "program": "our DFT code", "known_error": "In our tests on over 100 crystals, our DFT code's and VASP's mean charges of an element differed by 0.01 e in the median, and by about 0.3 e at most, in perchlorates, where our DFT code's match a calculation with all the electrons."}, "notes": ["A Bader charge is not an oxidation state: in a salt it's usually smaller, and in an alloy it also counts how the atoms share the space.", "Our own script averages the atoms' charges, and gives any maximum of the density on a bond between two like atoms of a non-metal or metalloid to those atoms.", "Electrons between the atoms, as in an electride, count as an atom's unless the density has a maximum there."], "structure": {"cell": {"a": 3.627, "b": 3.939, "c": 4.096}, "sites": [["Sc", "1a", 0, 0, 0], ["Rh", "1f", 0.5, 0.5, 0], ["Pd", "1d", 0.5, 0, 0.5], ["Cu", "1g", 0, 0.5, 0.5]], "relaxed_in": "r²SCAN", "starting_structure": "a calculated one from the Alexandria database"}, "values": {"mean_charges_e": {"Sc": 1.6, "Rh": -0.8, "Pd": -0.71, "Cu": -0.09}, "mean_basin_volumes_Å3": {"Sc": 9.6, "Rh": 18.3, "Pd": 17.8, "Cu": 12.8}}, "ground_state": {"method": "r²SCAN", "program": "our DFT code", "energy_above_hull_meV_per_atom": 10, "magnetic_order": "none"}, "run_times": {"this_property": ["Our DFT code, r²SCAN single point with Bader charges (4 atoms, 3,432 k-points): 31 s on 4 vCPUs (AMD EPYC)."]}}